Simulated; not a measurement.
{"formula": "LaCl3", "space_group": "P6_3/m", "property": "refractive index and optical absorption", "method": {"name": "r²SCAN+rVV10 by independent particles, moved to HSE06's gap, without excitons, local fields, phonons or spin–orbit coupling", "program": "dft", "known_error": "In our tests on 54 crystals with direct gaps over 1.2 eV, it missed the refractive index measured below the gap by 3% on average, while Abbe numbers were about a quarter too high, and absorption near the edge was often only half the measured."}, "notes": ["r²SCAN+rVV10 misplaces the f levels of La, so the transitions from or to them are unreliable.", "The onsets rest on HSE06's gap, which is too narrow in such halides, and leave out excitons, which lower a real edge and so take back part of that error. In our tests on five, that gap lay from 1.5 eV under the measured edge of absorption to 0.3 above it.", "The remaining notes are on the crystal's structure and ground state.", "The gap of a halide in r²SCAN+rVV10 is typically 25 to 35% too narrow, by our tests."], "caution": "Some of these results are doubtful; see the notes after them.", "structure": {"cell": {"a": 7.461, "c": 4.37}, "sites": [["La", "2c", "1/3", "2/3", 0.25], ["Cl", "6h", 0.3861, 0.0859, 0.25]], "relaxed_in": "r²SCAN+rVV10", "starting_structure": "a calculated one from the Materials Project"}, "values": {"refractive_index_at_long_wavelengths": 1.88, "electronic_permittivity": 3.53, "refractive_index_at_589_nm": 1.91, "refractive_index_at_589_nm_by_polarisation": {"across c": 1.9, "along c": 1.94}, "birefringence_at_long_wavelengths": 0.037, "birefringence_at_589_nm": 0.039, "abbe_number": 39, "onset_of_direct_absorption_at_1_per_μm_eV": 5.82, "onset_above_band_gap_eV": 0.05, "onset_of_direct_absorption_at_10_per_μm_eV": 5.91, "direct_absorption_at_589_nm_per_μm": 0, "efficiency_of_an_ideal_solar_cell_0.5_μm_thick_by_direct_absorption_percent": 0.0}, "measured": ["Measured: electronic permittivity 3.71 (hexagonal, single crystal, in the basal plane, IR reststrahlen reflection fit).", "Measured: electronic permittivity 3.71 (hexagonal, single crystal, along c, IR reststrahlen reflection fit).", "Measured: refractive index 1.9 (hexagonal).", "Measured: refractive index 1.9 (at 335 nm, at emission peak wavelength)."], "ground_state": {"method": "r²SCAN+rVV10", "program": "dft", "energy_above_hull_meV_per_atom": 0, "magnetic_order": "none"}, "notes_on_the_results": {"notes": ["Every transition is moved up by 1.31 eV, which makes the least direct gap 5.78 eV, as in HSE06. That is also its band gap, to within 0.02 eV.", "The transition across r²SCAN+rVV10's least direct gap, at Γ, is forbidden or nearly so: its Kane energy 2|p|²/m is under 0.01 eV. The first transition at that point whose mean Kane energy is 1 eV or more lies 1.76 eV higher.", "The polarisations' onsets lie close together: their spread, from where one reaches 1 per μm to where all do, is 0.02 eV.", "Up to 13 eV, the mean ε₂, smoothed, has peaks of 2.0 at 6.3 eV and 7.9 at 9.0 eV.", "Spin–orbit coupling, which is left out, narrows the band gap by 0.07 eV, and may move the onsets by as much.", "The remaining notes are on the crystal's structure and ground state.", "Learned potentials relaxed some other structures of this formula and put them higher, and DFT didn't calculate them, so one may still be lower."]}, "run_times": {"this_property": ["HSE06 single point with band energies (8 atoms, 45 k-points, bands at 4 k-points): 11 s on 16 vCPUs (AMD EPYC).", "r²SCAN+rVV10 single point with independent-particle optics, 2 runs (8 atoms, 112 k-points): 13 s (1 k-point for the optics, 44 empty bands) and 4.3 min (63 empty bands) on 4 vCPUs (AMD EPYC).", "Together these used 21 vCPU-minutes."]}}